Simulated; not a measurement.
{"formula": "La5Si2Bi2", "space_group": "Cmce", "property": "magnetic ordering temperature, exchange couplings and magnons", "method": {"name": "r²SCAN linear response, with a classical Monte Carlo", "program": "The DFT code and UppASD 6.0.2"}, "notes": ["These values belong to the calculated collinear order, which may well not be the real one, and another order would have others.", "The spins are turned slightly, with all the electrons free to relax, and the energy is mapped on E = −Σ J e·e over pairs of unit vectors, so a positive J favours parallel spins.", "The Curie–Weiss temperature is much rougher than an ordering temperature, and can have the wrong sign where couplings compete.", "A coupling's neighbours are the number of such pairs that an atom of its first site has, on average.", "An element's sites are numbered as they come in the structure.", "The values leave out spin–orbit coupling.", "The remaining notes are on the crystal's structure and ground state.", "r²SCAN+rVV10 can give a metal moments that are too large, or that the real one lacks, and can choose the wrong order."], "caution": "Some of these results are doubtful; see the notes after them.", "structure": {"cell": {"a": 16.149, "b": 8.296, "c": 8.312}, "sites": [["La", "4a", 0, 0, 0], ["La", "16g", 0.1284, 0.177, 0.3236], ["Si", "8f", 0, 0.1084, 0.608], ["Bi", "8d", 0.2098, 0, 0]], "relaxed_in": "r²SCAN+rVV10", "starting_structure": "a calculated one from the Alexandria database"}, "values": {"curie_temperature_K": 142, "mean_field_temperature_K": 233, "curie_weiss_temperature_K": 233, "model_keeps_the_order": true, "magnon_bandwidth_meV": 101, "spin_wave_stiffness_meV_Å2": 194, "exchange_stiffness_pJ_per_m": 0.63, "mean_spins_with_what_they_induce_μB": {"La1": 2.26}, "chief_couplings": [{"pair": "La1–La1", "distance_Å": 5.87, "neighbours": 4, "J_meV": 13.8}, {"pair": "La1–La1", "distance_Å": 8.3, "neighbours": 2, "J_meV": -1.4}, {"pair": "La1–La1", "distance_Å": 8.31, "neighbours": 2, "J_meV": 1.6}, {"pair": "La1–La1", "distance_Å": 9.08, "neighbours": 8, "J_meV": 2.4}, {"pair": "La1–La1", "distance_Å": 11.74, "neighbours": 2, "J_meV": -1.4}, {"pair": "La1–La1", "distance_Å": 11.74, "neighbours": 2, "J_meV": -0.8}, {"pair": "La1–La1", "distance_Å": 12.3, "neighbours": 12, "J_meV": -0.5}, {"pair": "La1–La1", "distance_Å": 12.3, "neighbours": 4, "J_meV": 0.1}, {"pair": "La1–La1", "distance_Å": 16.59, "neighbours": 2, "J_meV": 1.1}]}, "ground_state": {"method": "r²SCAN+rVV10", "program": "dft", "energy_above_hull_meV_per_atom": 16, "magnetic_order": "ferromagnetic"}, "notes_on_the_results": {"notes": ["No d or f shell in it has a moment of over 0.25 μB, so the model takes the atoms with the largest moments for its spins. Such moments needn't act as rigid spins, so its temperatures may be far off.", "In this calculation it is a metal. The moment on La2 (0.32 μB) counts as induced, and not as a spin. Induced moments are by Hirshfeld's partitioning.", "All of one atom's couplings add up to: La1 +60.3 meV. The model fades them out between 12 and 24 Å, and each sum is of the faded ones, though the chief couplings are given whole.", "In the model this order is stable against every small turn, so no spiral, canting or other order lies lower.", "The magnons are from linear spin-wave theory without anisotropy. Their stiffness is the geometric mean of three principal values that run from 83 to 420 meV Å². The higher magnons would be broadened by the electrons' spin flips.", "The response is on a k-mesh of 162 points, with a smearing of 0.1 eV.", "A metal's distant couplings converge slowly. In our test on 142 metals of up to 16 atoms, by the force theorem, a k-mesh 1.5 times as fine, with the couplings faded out by 36 Å, changed the mean-field temperature by a median 1%. It changed those stiffnesses and magnon speeds that we would give as values by a median 3%, and one in ten by over 14%, and it reversed the order's stability against small turns in 9 of the metals."]}, "run_times": {"this_property": ["r²SCAN single point (18 atoms, 36 k-points, spin-polarised, light settings): 55 s on 4 vCPUs (AMD EPYC).", "r²SCAN single point with exchange couplings (18 atoms, 162 k-points, spin-polarised): 22 min on 16 vCPUs (Intel Xeon).", "UppASD, classical Heisenberg Monte Carlo temperature scan with the model's ground state and spin waves (2 spins and 210 couplings per cell, supercells of some thousands of spins): 2.9 min on 2 vCPUs (AMD EPYC).", "Together these used 6.1 vCPU-hours."]}}